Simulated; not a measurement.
{"formula": "CsEuCl3", "space_group": "Pm-3m", "property": "Mössbauer parameters", "of": {"nucleus": "151Eu"}, "method": {"name": "r²SCAN+rVV10", "program": "dft", "known_error": "In our tests its isomer shifts missed 26 measured ones by 1.3 mm/s on average, of a range of 14."}, "notes": ["The parameters are for atoms at rest. Velocities are for the γ ray of 21.54 keV.", "The isomer shift is against EuF₃, from the density at the nucleus by a straight line that is fitted to the measured shifts of 26 sites. It spreads the shifts of Eu(II) about half as widely again as they are measured. For Eu(III) it has held only in oxides and a fluoride. Beside Cl and Br, r²SCAN left that ion partly divalent, and its shift 4 mm/s too low.", "The remaining notes are on the crystal's structure and ground state.", "A real form can lie above another if it is made at high pressure or temperature. DFT can also misrank two forms, as r²SCAN puts rutile above anatase, and hcp Co above bcc.", "r²SCAN can make the volume of a compound of divalent Eu 5% too small.", "r²SCAN puts europium's filled 4f states too high, so the real gap may be much wider than r²SCAN's.", "r²SCAN+rVV10 can choose the wrong magnetic order, or give one to a crystal that really has none."], "caution": "The crystal's structure or ground state is in some doubt; see the notes after the results.", "structure": {"cell": {"a": 5.58}, "sites": [["Cs", "1a", 0, 0, 0], ["Eu", "1b", 0.5, 0.5, 0.5], ["Cl", "3c", 0, 0.5, 0.5]], "relaxed_in": "r²SCAN+rVV10", "starting_structure": "a calculated one from the Materials Project"}, "values": {"sites": {"Eu": {"isomer_shift_mm_per_s": -13.1, "quadrupole_coupling_mm_per_s": 0}}}, "ground_state": {"method": "r²SCAN+rVV10", "program": "dft", "energy_above_hull_meV_per_atom": 17, "magnetic_order": "ferromagnetic"}, "notes_on_the_results": {"notes": ["No hyperfine field is given, since in our tests at Eu and Gd its contact part was 3 to 8 times the whole measured field.", "The remaining notes are on the crystal's structure and ground state.", "Another structure of this formula, one from the Materials Project in space group Pnma, lies 13 meV per atom below the crystal."]}, "run_times": {"this_property": ["r²SCAN+rVV10 single point with electric field gradients (5 atoms, 256 k-points, spin-polarised): 22 s on 4 vCPUs (AMD EPYC)."]}}